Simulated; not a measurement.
{"formula": "CaGa2Sb2O7", "space_group": "R32", "property": "second-order optical susceptibility", "method": {"name": "r²SCAN perturbation theory to third order, for the electrons at low frequency with the ions held", "program": "The DFT code, with our own scripts for the figures over directions", "known_error": "In our tests on 17 crystals with gaps over 1.5 eV in r²SCAN, a main entry was typically 15% from the one measured with infrared light and at worst 3 times it, in NaNO₂, and small entries were far rougher."}, "notes": ["The response has local fields but no excitons, and keeps r²SCAN's own gap, which is about 3.6 eV on its k-mesh, though a mesh can miss the band edges.", "d is half of χ⁽²⁾, in Voigt's notation with x along a and z along c. Symmetry, and Kleinman's at low frequency, gives the entries that aren't listed, and all change sign in the inverted crystal.", "A powder's d is Kurtz and Perry's root mean square over orientations, which ignores phase matching. The largest d is a size, without its sign.", "Miller's ratio is the powder's d over the cube of the mean linear susceptibility.", "The values leave out spin–orbit coupling.", "The remaining notes are on the crystal's structure and ground state.", "The gap in r²SCAN is typically 20 to 30% too narrow, by our tests."], "structure": {"cell": {"a": 5.334, "c": 23.166}, "sites": [["Ca", "3a", 0, 0, 0], ["Ga", "6c", 0, 0, 0.4221], ["Sb", "6c", 0, 0, 0.2237], ["O", "3b", 0, 0, 0.5], ["O", "18f", 0.0115, 0.6446, 0.9361]], "relaxed_in": "r²SCAN", "starting_structure": "a calculated one, made by putting other elements into a structure from the Materials Project or the Crystallography Open Database and relaxing it with the learned potential PET-OMat"}, "values": {"powder_d_pm_per_V": 2.25, "largest_d_with_pump_and_harmonic_polarised_alike_pm_per_V": 3.26, "light_polarised_for_that_d": "along a", "d_pm_per_V": {"d11": -3.26}, "refractive_indices_for_light_polarised": {"across c": 1.946, "along c": 1.787}, "miller_ratio_pm_per_V": 0.13}, "ground_state": {"method": "r²SCAN", "program": "dft", "energy_above_hull_meV_per_atom": 56, "magnetic_order": "none"}, "run_times": {"this_property": ["r²SCAN DFPT Raman tensors and χ⁽²⁾ with their ground state (12 atoms, 3×3×3 k-mesh, 4×4×4 k-mesh for the density and further k-points of its own for the field's response): 83 s on 16 vCPUs (Intel Xeon)."]}}